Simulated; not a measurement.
{"material": "amorphous SiO₂/largely crystalline HfO₂ with an oxide layer of 50% Nd and 50% Sc, at 3.6×10¹⁴ cations/cm²", "family": "thinner and thicker dipole layers between amorphous silica and largely crystalline hafnia", "design": {"dopant": "Sc", "codopant": "Nd", "share": 50, "cations": 4}, "added_cations_1e14_per_cm2": {"Nd": 1.81, "Sc": 1.81}, "method": "Learned potentials made this structure. NEP89 quenched the two films, and PET-MAD relaxed them, and then, with every mass set to 25 u, melted the middle of the stack at 5000 K, held it at 3200 K for 4.5 ps, cooled it to 1400 K in 9 ps and then to 100 K, and relaxed it. r²SCAN in our DFT code at 500 eV (PAW, Γ point, dipole correction) then relaxed it for up to 12 steps, towards 0.12 eV/Å. Atoms tagged 0 stayed where the potentials put them, and those tagged 2 moved as one body. The undoped stacks' and crystalline oxides' values were calculated beforehand in our DFT code, with the same PAW files. A threshold shift is the vacuum step of a blank, which is the same stack with a layer of HfO₂, less this stack's. The learned potential is poor for open 4f shells, so it melted La in place of Nd, and only the DFT relaxation tells the two apart. There Nd is trivalent, with its 4f electrons held in the core, so their levels are left out of the gap. The blank's layer has as many cations as this one. What HSE06 adds to the blank is taken from a blank with eight. No cell was tested for whether bonds still join the silica to the hafnia.", "check_against_measurements": "At this dose the method failed its check. With La, Al and Y, mean shifts from the blank were 0.165 V off, where predicting no shift gives 0.166, though the three came out in the measured order. From the stack with no layer, which wasn't the check's zero, they were 0.05 V off. The measured values were interpolated or scaled from other doses, and the other elements and quantities are unchecked at this one. No measured shift was compared for Nd. Measured with Sc alone, in other stacks: −0.05 V for a whole film of its oxide, with fixed charge taken out (Adachi et al., ECS Transactions 11(4), 157, 2007).", "limits": "There is no silicon channel, gate metal or fixed charge, and the layer was put at the interface by hand. The potentials have no explicit long-range electrostatics. PET-MAD's energies favour large dipoles more than r²SCAN's do, so it probably exaggerates differences between layers. The slab's free faces can set its gap. The melt's height is fixed by an assumed volume for each oxide, which the added thickness mostly repeats.", "note": "This is one small glass. Its step scatters from glass to glass by 0.6 to 1.2 V, depending on the layer, so only the mean of many is a prediction. A state's shares are as our DFT code divides it among the atoms, and another division would give other shares.", "caution": "Some of these results are doubtful; see the notes after them.", "zero_of_the_shifts": "The blank only adds HfO₂ to HfO₂, which should shift nothing, yet its vacuum step lies 0.21 ± 0.05 V from that of the stack with no layer, for an unknown cause. So the zero of these shifts is unsure by about that much, and those from the blank were mostly more negative than the measured ones.", "threshold_shift_of_all_cells_V": {"mean": -0.239, "standard_error": 0.07, "cells": 127, "mean_from_the_stack_with_no_layer": -0.028}, "r2SCAN": {"vacuum_step_hafnia_less_silica_eV": -0.494, "slab_gap_eV": 4.443, "highest_filled_state_shares": {"Si": 0.0, "O": 0.96, "Hf": 0.03, "Sc": 0.0, "Nd": 0.0}, "lowest_empty_state_shares": {"Si": 0.0, "O": 0.39, "Hf": 0.6, "Sc": 0.0, "Nd": 0.01}, "threshold_shift_V": -0.766, "largest_force_left_eV_per_angstrom": 0.058, "dopants": {"Nd": {"effective_coordination_number": 5.9, "oxygen_bond_angstrom": 2.403, "share_of_its_oxygens_on_Si": 0.38, "share_of_its_oxygens_on_Hf": 0.92}, "Sc": {"effective_coordination_number": 5.04, "oxygen_bond_angstrom": 2.085, "share_of_its_oxygens_on_Si": 0.44, "share_of_its_oxygens_on_Hf": 0.67}}, "Si_O_Si_bridges": 42, "oxygens_on_one_Si": 11, "O_O_bonds": 0}, "structure_from_the_learned_potentials": {"cell_angstrom": [10.5, 10.5, 28.0], "elements": "Si O Si O O O O O O Si O O O O Si Si O Si O Si O O O O Si O Si Si O O Si O O Si Si Si O O O Si O Si O O O Si Si Si Si O O O O O O O O O O O Si Si O O Si O O Si O O O O O O O Hf Hf O O Hf O O O Hf O O Hf O Hf O O Hf O Hf O O Hf Hf O O Hf O O Hf O O O O Hf Hf Hf O O O O O Hf O Hf O O O O O O O O Hf Hf O O O Hf Hf Hf O O O O O O Hf Hf O Sc O Sc Nd O O O O Nd O", "tags": "0001010000110101000111100111100111110110010100100001100100011101111000111121211111212121212121111122121121212222111221222221121112212212122212221111111111", "positions_angstrom": [[9.522, 5.212, 6.526], [1.116, 10.161, 7.736], [8.882, 2.516, 6.519], [1.724, 10.305, 12.37], [2.77, 6.05, 5.693], [6.171, 2.122, 10.951], [8.828, 3.955, 5.742], [6.67, 3.954, 9.092], [2.35, 8.626, 5.811], [1.227, 9.735, 6.146], [2.758, 6.564, 11.875], [9.599, 3.716, 17.752], [7.623, 1.512, 6.252], [4.319, 8.108, 10.319], [9.323, 7.994, 6.465], [3.391, 4.519, 9.26], [2.025, 3.406, 5.431], [4.542, 7.228, 8.976], [2.175, 1.933, 7.481], [1.993, 1.285, 11.682], [8.716, 1.258, 10.687], [0.221, 1.578, 9.118], [2.971, 2.063, 12.675], [5.944, 7.46, 8.158], [6.15, 8.318, 6.778], [3.683, 8.694, 12.922], [9.08, 6.128, 11.777], [10.022, 7.749, 9.566], [2.444, 0.878, 10.075], [8.635, 5.38, 7.893], [1.447, 2.0, 6.024], [7.099, 10.09, 10.787], [7.136, 1.04, 13.166], [10.07, 0.818, 15.402], [1.495, 6.049, 11.014], [10.023, 2.338, 10.353], [1.71, 0.561, 5.303], [4.194, 3.157, 9.604], [7.841, 5.196, 12.154], [3.375, 7.465, 6.261], [9.518, 6.581, 5.683], [7.125, 1.02, 11.622], [7.717, 8.217, 6.358], [4.454, 5.708, 9.505], [3.365, 7.484, 7.887], [2.111, 4.739, 6.407], [2.541, 9.658, 13.618], [8.258, 4.146, 8.868], [6.875, 0.624, 7.418], [3.033, 4.495, 7.702], [9.944, 7.774, 7.971], [1.097, 0.842, 14.84], [0.586, 2.178, 11.552], [5.924, 9.937, 6.87], [8.842, 2.826, 8.117], [9.633, 9.262, 10.07], [4.935, 7.755, 5.806], [0.576, 4.932, 6.905], [10.242, 9.147, 5.777], [1.0, 7.276, 10.037], [8.421, 10.272, 9.841], [5.728, 2.688, 9.51], [5.98, 1.523, 8.41], [8.968, 6.726, 10.25], [4.096, 7.535, 11.849], [9.276, 3.804, 10.188], [8.863, 7.329, 12.873], [1.67, 0.915, 8.634], [10.326, 1.927, 6.147], [8.086, 10.448, 8.263], [2.038, 4.77, 10.138], [3.05, 3.907, 15.925], [1.746, 8.715, 14.725], [9.077, 1.972, 14.988], [1.434, 4.65, 22.692], [1.917, 10.173, 16.506], [8.44, 6.096, 21.162], [0.011, 0.809, 17.014], [0.239, 5.562, 16.159], [9.921, 7.778, 18.549], [6.934, 0.604, 16.637], [2.997, 1.317, 16.778], [6.683, 2.26, 20.686], [10.336, 2.125, 18.558], [1.428, 2.207, 22.629], [1.666, 3.416, 18.424], [3.183, 3.503, 22.268], [1.403, 6.312, 18.911], [6.684, 3.51, 22.273], [4.88, 3.33, 18.107], [4.938, 9.901, 22.689], [3.271, 2.12, 18.559], [10.181, 7.502, 20.671], [3.011, 7.588, 18.5], [7.077, 3.283, 16.691], [3.464, 9.052, 17.22], [7.744, 9.196, 16.427], [6.992, 6.362, 13.673], [6.688, 10.23, 20.875], [8.44, 9.908, 22.686], [6.605, 1.918, 18.276], [3.188, 4.974, 20.877], [4.819, 6.691, 19.108], [6.683, 7.198, 18.572], [10.184, 10.229, 20.865], [8.278, 5.413, 14.92], [3.182, 2.253, 20.681], [1.545, 0.942, 19.095], [4.938, 0.844, 21.166], [10.187, 8.756, 22.255], [1.435, 0.841, 21.154], [10.176, 2.256, 20.675], [5.432, 6.928, 12.45], [1.032, 8.691, 17.779], [6.976, 8.154, 14.82], [8.436, 2.214, 22.638], [4.938, 6.092, 21.165], [8.969, 7.348, 16.723], [3.189, 8.755, 22.259], [6.698, 7.508, 20.68], [3.191, 7.501, 20.676], [3.189, 10.226, 20.868], [4.932, 4.653, 22.697], [8.544, 6.208, 19.001], [6.029, 8.456, 17.226], [1.437, 7.46, 22.624], [4.981, 0.948, 19.039], [1.78, 4.946, 17.146], [8.514, 5.1, 16.843], [8.447, 7.464, 22.637], [6.686, 4.98, 20.883], [6.581, 5.653, 17.313], [8.435, 0.848, 21.16], [1.436, 6.087, 21.158], [5.15, 4.297, 16.264], [4.93, 2.21, 22.642], [8.423, 1.377, 19.007], [4.942, 7.46, 22.635], [8.437, 4.658, 22.693], [10.186, 4.974, 20.872], [3.275, 6.338, 16.956], [6.692, 8.758, 22.265], [10.183, 3.504, 22.264], [1.438, 9.901, 22.679], [3.26, 2.084, 14.731], [9.413, 9.79, 15.292], [7.104, 1.905, 15.038], [10.231, 7.35, 14.733], [3.48, 10.477, 14.675], [8.304, 8.918, 18.5], [5.186, 2.713, 14.972], [5.405, 5.753, 14.872], [4.602, 7.958, 15.398], [0.2, 5.689, 11.951]]}, "structure_after_r2SCAN": {"cell_angstrom": [10.5, 10.5, 28.0], "elements": "Si O Si O O O O O O Si O O O O Si Si O Si O Si O O O O Si O Si Si O O Si O O Si Si Si O O O Si O Si O O O Si Si Si Si O O O O O O O O O O O Si Si O O Si O O Si O O O O O O O Hf Hf O O Hf O O O Hf O O Hf O Hf O O Hf O Hf O O Hf Hf O O Hf O O Hf O O O O Hf Hf Hf O O O O O Hf O Hf O O O O O O O O Hf Hf O O O Hf Hf Hf O O O O O O Hf Hf O Sc O Sc Nd O O O O Nd O", "tags": "0001010000110101000111100111100111110110010100100001100100011101111000111121211111212121212121111122121121212222111221222221121112212212122212221111111111", "positions_angstrom": [[9.522, 5.212, 6.526], [1.116, 10.161, 7.736], [8.882, 2.516, 6.519], [1.824, 10.298, 12.264], [2.77, 6.05, 5.693], [6.188, 2.1, 10.94], [8.828, 3.955, 5.742], [6.67, 3.954, 9.092], [2.35, 8.626, 5.811], [1.227, 9.735, 6.146], [2.82, 6.587, 11.853], [9.844, 3.824, 17.428], [7.623, 1.512, 6.252], [4.285, 8.166, 10.261], [9.323, 7.994, 6.465], [3.408, 4.52, 9.256], [2.025, 3.406, 5.431], [4.542, 7.228, 8.976], [2.175, 1.933, 7.481], [2.044, 1.299, 11.62], [8.731, 1.249, 10.663], [0.223, 1.576, 9.104], [3.054, 2.102, 12.546], [5.944, 7.46, 8.158], [6.15, 8.318, 6.778], [3.792, 8.708, 12.884], [9.158, 6.159, 11.73], [10.087, 7.768, 9.556], [2.484, 0.888, 10.027], [8.635, 5.38, 7.893], [1.447, 2.0, 6.024], [7.126, 10.066, 10.759], [7.196, 1.007, 13.127], [10.21, 0.891, 15.154], [1.555, 6.075, 10.997], [10.038, 2.335, 10.347], [1.71, 0.561, 5.303], [4.204, 3.157, 9.597], [7.901, 5.257, 12.079], [3.375, 7.465, 6.261], [9.518, 6.581, 5.683], [7.15, 0.994, 11.588], [7.717, 8.217, 6.358], [4.465, 5.712, 9.503], [3.365, 7.484, 7.887], [2.111, 4.739, 6.407], [2.647, 9.724, 13.54], [8.258, 4.146, 8.868], [6.875, 0.624, 7.418], [3.033, 4.495, 7.702], [9.944, 7.774, 7.971], [1.254, 0.864, 14.645], [0.613, 2.155, 11.53], [5.924, 9.937, 6.87], [8.842, 2.826, 8.117], [9.685, 9.279, 10.057], [4.935, 7.755, 5.806], [0.576, 4.932, 6.905], [10.242, 9.147, 5.777], [1.07, 7.307, 10.016], [8.452, 10.261, 9.829], [5.735, 2.686, 9.512], [5.98, 1.523, 8.41], [9.052, 6.714, 10.193], [4.151, 7.563, 11.784], [9.289, 3.796, 10.179], [8.966, 7.432, 12.736], [1.67, 0.915, 8.634], [10.326, 1.927, 6.147], [8.086, 10.448, 8.263], [2.06, 4.778, 10.132], [3.186, 4.024, 15.719], [1.867, 8.773, 14.643], [9.265, 2.076, 14.711], [1.588, 4.745, 22.439], [2.042, 10.311, 16.405], [8.593, 6.19, 20.909], [0.102, 0.9, 16.776], [0.375, 5.776, 15.95], [10.035, 7.915, 18.324], [7.094, 0.752, 16.427], [3.152, 1.458, 16.554], [6.836, 2.354, 20.433], [10.5, 2.234, 18.309], [1.581, 2.301, 22.376], [1.825, 3.537, 18.216], [3.336, 3.597, 22.016], [1.557, 6.393, 18.673], [6.838, 3.604, 22.02], [5.036, 3.475, 17.897], [5.091, 9.995, 22.436], [3.436, 2.271, 18.327], [10.334, 7.597, 20.418], [3.146, 7.676, 18.285], [7.255, 3.425, 16.507], [3.597, 9.187, 17.073], [7.842, 9.331, 16.201], [7.055, 6.516, 13.539], [6.841, 10.324, 20.622], [8.593, 10.002, 22.434], [6.759, 2.048, 18.067], [3.341, 5.068, 20.624], [4.964, 6.775, 18.86], [6.813, 7.302, 18.331], [10.337, 10.323, 20.612], [8.383, 5.543, 14.733], [3.335, 2.347, 20.428], [1.712, 1.021, 18.802], [5.091, 0.938, 20.914], [10.34, 8.851, 22.002], [1.588, 0.935, 20.901], [10.329, 2.351, 20.422], [5.534, 6.949, 12.233], [1.164, 8.798, 17.611], [7.011, 8.333, 14.592], [8.589, 2.309, 22.385], [5.091, 6.186, 20.912], [9.053, 7.518, 16.48], [3.342, 8.849, 22.006], [6.851, 7.602, 20.427], [3.344, 7.595, 20.423], [3.342, 10.32, 20.615], [5.085, 4.747, 22.444], [8.702, 6.307, 18.735], [6.153, 8.582, 17.019], [1.59, 7.554, 22.371], [5.135, 1.072, 18.791], [1.887, 5.072, 16.927], [8.672, 5.215, 16.629], [8.6, 7.558, 22.384], [6.84, 5.074, 20.63], [6.724, 5.766, 17.091], [8.588, 0.942, 20.907], [1.59, 6.181, 20.905], [5.276, 4.452, 16.069], [5.083, 2.304, 22.389], [8.585, 1.518, 18.765], [5.096, 7.555, 22.382], [8.59, 4.752, 22.44], [10.339, 5.068, 20.62], [3.412, 6.46, 16.717], [6.846, 8.852, 22.012], [10.336, 3.598, 22.012], [1.591, 9.995, 22.426], [3.449, 2.196, 14.576], [9.522, 9.88, 15.03], [7.284, 2.079, 14.877], [10.327, 7.533, 14.568], [3.642, 10.54, 14.535], [8.441, 9.061, 18.274], [5.357, 2.876, 14.776], [5.482, 5.944, 14.721], [4.685, 8.123, 15.263], [0.266, 5.714, 11.933]]}, "notes_on_the_results": {"known_limit": "Where our DFT code holds a lanthanide's 4f shell in the core, it uses pslibrary's PAW files with an added f projector. That projector was set by agreement with VASP, so a repeat in VASP isn't wholly independent. "}, "run_times": ["melt and quench of 2 cells with the learned potential PET-MAD, 64 runs (154 atoms): 2,997 to 4,966 s each on 4 vCPUs (AMD EPYC, Intel Xeon).", "r²SCAN relaxation in our DFT code, 128 runs (154 atoms): 98 to 805 s each on 16 vCPUs (AMD EPYC, Intel Xeon).", "HSE06 single point in our DFT code, 4 runs (154 atoms): 372 to 585 s each on 16 vCPUs (AMD EPYC)."]}